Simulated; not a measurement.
{"title": "β-hydride elimination, on hydroxylated anatase TiO₂(001), with 4.7 terminal OH per nm²: first Ti(OiPr)₄ binds at O–H and loses OiPr as iPrOH; and in this step the grafted group's OiPr gives a hydrogen to the central atom and leaves", "sort": "β-hydride elimination", "process": "Steps of this sort occur in a precursor's thermal decomposition, as in chemical vapour deposition. These molecules and this surface are one of many combinations that were calculated for comparison, and need not be a working process.", "equation": "O–Ti(OiPr)₃* → O–TiH(OiPr)₂* + Me₂C=O", "notation": "A star marks what is bound to the surface. The atoms before a grafted atom count the surface's hydrogens that its ligands have taken, and it may be bonded to more. OiPr is isopropoxo.", "surface": "hydroxylated anatase TiO₂(001), with 4.7 terminal OH per nm², carrying the product of O–H* + Ti(OiPr)₄ → O–Ti(OiPr)₃* + iPrOH. Its Ti atom is bonded to one O and one OH of the face's own", "molecules": ["Ti(OiPr)₄, tetraisopropoxotitanium (TTIP)"], "series": [{"series": "on several surfaces: first Ti(OiPr)₄ binds at X–H and loses OiPr as iPrOH; and in this step the grafted group's OiPr gives a hydrogen to the central atom and leaves", "what_changes": "the surface", "here": "hydroxylated anatase TiO₂(001), with 4.7 terminal OH per nm²"}, {"series": "on hydroxylated anatase TiO₂(001), with 4.7 terminal OH per nm²: first TiL₄ binds at O–H and loses L as HL; and in this step the grafted group's L gives a hydrogen to the central atom and leaves", "what_changes": "the ligand L", "here": "OiPr"}], "method": {"slab": "The slab was cut from the bulk crystal, with 4 trilayers, of which the lowest 2 are held. Split water has opened every third row of its Ti–O–Ti bridges, at places that were sought with the learned potential PET-MAD and ranked in r²SCAN+rVV10. Its back has the same ending, which is held too. The cell has r²SCAN+rVV10's own lattice constants. The spacing of the opened rows is this cell's, and the slab leaves out the real clean face's reconstruction. One OH in six gives no hydrogen bond. For this record DFT relaxed all but the 63 held atoms of the slab's 159 (Ti₃₇C₉H₃₂O₈₁), in a periodic cell of 11.33 by 11.33 Å at 90° (1.28 nm²) that is 30 Å high.", "dft": "Plane-wave PAW DFT in our DFT code, with a cutoff of 540 eV (around which the plane waves fade out), a 2×2 mesh of k-points shifted from Γ by 0.5 and 0.5 of a step, Gaussian smearing of 0.01 eV and a dipole correction. Each gas is one molecule in a box, at the same cutoff. Structures were converged on r²SCAN+rVV10's own forces, to 0.03 eV/Å unless a doubt says otherwise, by our optimiser, in which a learned potential only chooses the next point. Each energy is then a single point with a search for lower electronic states, magnetic ones included. The values in HSE06-D3(BJ), rev-vdW-DF2, RPBE and ωB97M-V are such single points on r²SCAN+rVV10's structures, and not those methods' own minima or saddles. RPBE has no dispersion term, so can put a state that dispersion binds, as it does a large adsorbed molecule, far too high.", "search": "Paths were searched with the potential PET-MAD (PET-MAD-S 1.6, learned from r²SCAN without spin), with D3(BJ) added. From 3 choices of reacting atoms it relaxed 224 poses with the bonds half made, tried to climb from 37 of them to saddles, and drove the bonds from 20 other starts, and found 14 paths, repeats included. A second learned potential made 169 further searches for saddles. The path that is given began as the second potential's proposal. 4 of the lowest paths were then tried in DFT. The record gives one that runs downhill from the gas if there is one, and otherwise the lowest, preferring those without side reactions. Each saddle has a negative curvature in DFT, and was followed down on both sides. A lower path, or another reaction altogether, may exist.", "zero_point_terms": "They are harmonic, from the vibrations of 17 atoms at and around the reacting bonds, with all the others held. Each is for r²SCAN+rVV10's own states, and needn't suit a method whose value is between others.", "warnings": "The optimiser's points go through the program's interface for dynamics, which can warn of a trajectory's energy whenever the search jumps to an unrelated structure. A real change of electronic state at a given structure shows against its single point, and is then listed as a doubt."}, "known_errors": ["This sort of step hasn't been checked against measurements. Where 17 of our saddles' energies from the gas were set against experiments, mostly for small molecules on silicon and metals, r²SCAN+rVV10 was off by 0.38 eV on average (70% of their mean size), and too low in 16. On the same structures the error was 0.30 eV (55%) in rev-vdW-DF2, 0.28 eV (51%) in RPBE.", "In 97 random steps of this kind, searched with one potential, a second search with twice the tries found a path more than 0.1 eV lower, or one with no barrier, in 16, where barriers averaged 0.9 eV. Three slower ones hadn't ended, and neither search can find a mechanism that wasn't among its routes.", "On our structures, mostly of non-metals, VASP's single points repeated 133 of r²SCAN+rVV10's barriers to 0.008 eV on average (1% of their mean size), and 159 reaction energies to 0.012 eV (1%). A finer k-mesh moved such values by under 0.01 eV on average (under 1%), and by 0.17 eV at most.", "Energies are electronic ones, extrapolated to no smearing, with no zero-point, thermal or entropy terms and no spin–orbit coupling. They hold for this slab and coverage, and the slab's size wasn't varied for this case."], "doubts": ["Some of these results are doubtful; see the notes after them."], "reacting_bonds": {"site_and_mechanism": "from a CH bonded to two C and one O", "bonds_to_form": ["Ti126–H134"], "bonds_to_break": ["C128–H134"], "bonds_free_to_break_or_stay": ["Ti126–O130"]}, "outcome": "One saddle was found on the path. The path's largest rise is from the surface before the step to the products apart.", "values": [{"quantity": "barrier", "definition": "The energy of the saddle less that of the surface before the step.", "eV": {"r²SCAN+rVV10": 2.18, "HSE06-D3(BJ)": 2.28, "rev-vdW-DF2": 2.18, "RPBE": 2.41, "ωB97M-V": 2.09}, "agreement": "The slab's 4 methods with dispersion span 0.19 eV, or 9% of r²SCAN+rVV10's value.", "zero_point_term_to_add_eV": {"r²SCAN+rVV10": -0.16}}, {"quantity": "reverse barrier", "definition": "The energy of the saddle less that of the path's end.", "eV": {"r²SCAN+rVV10": 0.23, "HSE06-D3(BJ)": 0.26, "rev-vdW-DF2": 0.24, "RPBE": 0.2, "ωB97M-V": 0.26}, "agreement": "The slab's 4 methods with dispersion span 0.03 eV, or 13% of r²SCAN+rVV10's value.", "zero_point_term_to_add_eV": {"r²SCAN+rVV10": -0.01}}, {"quantity": "largest rise", "definition": "Each method's own largest rise from one state to a later one, between the reactants and the products, among the states that it calculated. In r²SCAN+rVV10 it's from the surface before the step to the products apart.", "eV": {"r²SCAN+rVV10": 2.68, "HSE06-D3(BJ)": 2.63, "rev-vdW-DF2": 2.53, "RPBE": 2.41, "ωB97M-V": 2.51}, "agreement": "The slab's 4 methods with dispersion span 0.17 eV, or 6% of r²SCAN+rVV10's value.", "zero_point_term_to_add_eV": {"r²SCAN+rVV10": -0.23}}, {"quantity": "reaction energy", "definition": "The energy of the products apart less that of the surface before the step. It's negative where the step releases energy. The surface after was relaxed from this path's end, and may not be in its lowest form.", "eV": {"r²SCAN+rVV10": 2.68, "HSE06-D3(BJ)": 2.63, "rev-vdW-DF2": 2.53, "RPBE": 1.86, "ωB97M-V": 2.51}, "agreement": "The slab's 4 methods with dispersion agree on the sign, and span 0.17 eV, or 6% of r²SCAN+rVV10's value. RPBE, without dispersion, has the same sign as r²SCAN+rVV10.", "zero_point_term_to_add_eV": {"r²SCAN+rVV10": -0.23}}, {"quantity": "reaction energy to the lowest product found", "definition": "The same equation's energy, to the lowest product of a separate search over sites and conformers, which a learned potential proposed and DFT relaxed. No path to that product was calculated. This case's series take this value. Its route or site, before it relaxed: from a CH bonded to two C and one O. In it Ti126 is bonded to O130, O123, O141, O116 and H156; H156 is bonded to Ti105 and Ti126.", "eV": {"r²SCAN+rVV10": 2.18, "HSE06-D3(BJ)": 2.17, "rev-vdW-DF2": 2.04, "RPBE": 1.3, "ωB97M-V": 2.18}, "agreement": "The slab's 4 methods with dispersion agree on the sign, and span 0.14 eV, or 6% of r²SCAN+rVV10's value. RPBE, without dispersion, has the same sign as r²SCAN+rVV10."}, {"quantity": "reaction energy before anything leaves", "definition": "The energy of the path's end less that of the surface before the step.", "eV": {"r²SCAN+rVV10": 1.95, "HSE06-D3(BJ)": 2.02, "rev-vdW-DF2": 1.94, "RPBE": 2.21, "ωB97M-V": 1.83}, "agreement": "The slab's 4 methods with dispersion agree on the sign, and span 0.19 eV, or 10% of r²SCAN+rVV10's value. RPBE, without dispersion, has the same sign as r²SCAN+rVV10.", "zero_point_term_to_add_eV": {"r²SCAN+rVV10": -0.15}}, {"quantity": "desorption energy of what leaves", "definition": "The energy of the products apart less that of the path's end. It includes the surface's relaxation afterwards, and no barrier to it was searched for.", "eV": {"r²SCAN+rVV10": 0.73, "HSE06-D3(BJ)": 0.61, "rev-vdW-DF2": 0.59, "RPBE": -0.35, "ωB97M-V": 0.68}, "agreement": "The slab's 4 methods with dispersion agree on the sign, and span 0.14 eV, or 19% of r²SCAN+rVV10's value. RPBE, without dispersion, has the opposite sign to r²SCAN+rVV10.", "zero_point_term_to_add_eV": {"r²SCAN+rVV10": -0.08}}], "rate_constants": {"about": "log₁₀ of rates in s⁻¹ over one saddle at one site, by harmonic transition-state theory. Each takes its method's energies, and r²SCAN+rVV10's quantum vibrations of the atoms that the zero-point terms cover, with those under 50 cm⁻¹ raised to that. The spread is that of the methods with dispersion. It isn't the whole error, since tunnelling, other paths, anharmonic motion and the other atoms' entropy are left out. None is given where a barrier is too low for the theory, or from a molecule that the method binds by under 3kT. They haven't been checked against measurements, and aren't rates of growth or etching.", "tables": [{"of": "From the surface before the step over the saddle. The products lie above this saddle, so the whole step can be far slower.", "rates": [{"celsius": 100, "log10_per_second": {"r²SCAN+rVV10": -14.6, "HSE06-D3(BJ)": -15.9, "rev-vdW-DF2": -14.6, "RPBE": -17.7, "ωB97M-V": -13.3}, "spread_in_decades": 2.6}, {"celsius": 200, "log10_per_second": {"r²SCAN+rVV10": -8.7, "HSE06-D3(BJ)": -9.8, "rev-vdW-DF2": -8.7, "RPBE": -11.2, "ωB97M-V": -7.7}, "spread_in_decades": 2.1}, {"celsius": 300, "log10_per_second": {"r²SCAN+rVV10": -4.9, "HSE06-D3(BJ)": -5.8, "rev-vdW-DF2": -4.9, "RPBE": -6.9, "ωB97M-V": -4.1}, "spread_in_decades": 1.7}, {"celsius": 400, "log10_per_second": {"r²SCAN+rVV10": -2.2, "HSE06-D3(BJ)": -2.9, "rev-vdW-DF2": -2.2, "RPBE": -3.9, "ωB97M-V": -1.5}, "spread_in_decades": 1.4}]}, {"of": "Backwards from the path's end over the saddle. The molecule can desorb instead, so this doesn't rank gases by how readily they react.", "rates": [{"celsius": 100, "log10_per_second": {"r²SCAN+rVV10": 9.6, "HSE06-D3(BJ)": 9.1, "rev-vdW-DF2": 9.4, "RPBE": null, "ωB97M-V": 9.2}, "spread_in_decades": 0.5}, {"celsius": 200, "log10_per_second": {"r²SCAN+rVV10": 10.2, "HSE06-D3(BJ)": 9.9, "rev-vdW-DF2": 10.1, "RPBE": null, "ωB97M-V": 9.9}, "spread_in_decades": 0.3}, {"celsius": 300, "log10_per_second": {"r²SCAN+rVV10": 10.7, "HSE06-D3(BJ)": 10.3, "rev-vdW-DF2": 10.6, "RPBE": null, "ωB97M-V": 10.4}, "spread_in_decades": 0.4}, {"celsius": 400, "log10_per_second": {"r²SCAN+rVV10": 11.0, "HSE06-D3(BJ)": 10.7, "rev-vdW-DF2": 10.9, "RPBE": null, "ωB97M-V": 10.7}, "spread_in_decades": 0.3}]}]}, "notes": ["The first search's path had its top at +2.18 eV from the surface before the step in r²SCAN+rVV10, and a saddle at which none of the step's bonds was clearly changing. So the search was repeated from another seed. That gave a path whose saddles and end reach +2.18 eV, and whose last energy, with any further reactions, is +2.68 eV. It was less sound or not clearly better, so this record gives the first. The first's last energy is +2.68 eV."], "states": {"about": "All of these are r²SCAN+rVV10's, unless a key names another method. An atom's number is its place in the cell, and a bonded neighbour is any atom within about 1.3 times the sum of the covalent radii, which at a saddle can be a mere contact. Energies count from the surface before the step, with any arriving gas far away. An imaginary wavenumber is from DFT's curvature along a direction that the optimiser's model gave, so its size is a lower limit. Stiff vibrations are the harmonic ones above 1300 cm⁻¹, of the atoms around the reacting bonds alone. A slab's gap and edges are those of the whole thin slab at its k-points, surface states and underside included, so they aren't the material's own. Those points omit Γ, so they can overstate even the slab's gap, and serve only to compare states. Where a molecule has no bound empty level, its LUMO is a state of its box. The dipole is the whole cell's, and is positive where its positive end is on top.", "in_order": [{"state": "the surface before the step", "is": "a minimum", "energy_eV": 0.0, "lengths_Å": {"Ti126–H134": 3.79, "C128–H134": 1.1, "Ti126–O130": 1.78}, "bonded_neighbours_Å": {"Ti126": "O130 1.78, O141 1.79, O152 1.89, O123 1.92, O116 2.20", "C128": "H134 1.10, O130 1.42, C127 1.52, C129 1.52", "O130": "C128 1.42, Ti126 1.78", "H134": "C128 1.10"}, "bader_charges_e": {"Ti126": 2.3, "C128": 0.56, "O130": -1.12, "H134": 0.0}, "gap_eV": {"r²SCAN+rVV10": 2.17, "HSE06-D3(BJ)": 3.26}, "band_edges_from_the_vacuum_eV": {"r²SCAN+rVV10": {"highest_filled": -6.55, "lowest_empty": -4.39}, "HSE06-D3(BJ)": {"highest_filled": -7.33, "lowest_empty": -4.07}}, "dipole_e_Å": 0.37}, {"state": "the path's start", "is": "a minimum", "energy_eV": -0.01, "lengths_Å": {"Ti126–H134": 3.39, "C128–H134": 1.1, "Ti126–O130": 1.78}}, {"state": "the saddle", "is": "a saddle", "energy_eV": 2.18, "lengths_Å": {"Ti126–H134": 1.74, "C128–H134": 2.28, "Ti126–O130": 2.15}, "angles_deg": {"C128–H134–Ti126": 91, "O130–Ti126–H134": 74}, "imaginary_wavenumber_per_cm": 93, "bonded_neighbours_Å": {"Ti126": "H134 1.74, O141 1.78, O152 1.86, O123 2.01, O130 2.15, O116 2.16", "C128": "O130 1.24, C127 1.49, C129 1.49", "O130": "C128 1.24, Ti126 2.15", "H134": "Ti126 1.74"}, "bader_charges_e": {"Ti126": 2.22, "C128": 1.0, "O130": -1.24, "H134": -0.45}, "gap_eV": {"r²SCAN+rVV10": 1.95, "HSE06-D3(BJ)": 2.94}, "dipole_e_Å": 0.62}, {"state": "the path's end", "is": "a minimum", "energy_eV": 1.95, "lengths_Å": {"Ti126–H134": 1.71, "C128–H134": 2.86, "Ti126–O130": 2.19}, "bonded_neighbours_Å": {"Ti126": "H134 1.71, O141 1.78, O152 1.86, O123 2.02, O116 2.16, O130 2.19", "C128": "O130 1.23, C127 1.49, C129 1.50", "O130": "C128 1.23, Ti126 2.19", "H134": "Ti126 1.71"}, "bader_charges_e": {"Ti126": 2.21, "C128": 1.0, "O130": -1.23, "H134": -0.45}, "gap_eV": {"r²SCAN+rVV10": 1.68, "HSE06-D3(BJ)": 2.71}, "dipole_e_Å": 0.46}, {"state": "the surface after the step", "is": "a minimum", "lengths_Å": {"Ti126–H134": 1.7}, "stiff_vibrations_per_cm": [1726, 3445], "bonded_neighbours_Å": {"Ti126": "H134 1.70, O141 1.77, O152 1.88, O123 1.89, O116 2.15", "H134": "Ti126 1.70"}, "bader_charges_e": {"Ti126": 2.18, "H134": -0.45}, "gap_eV": {"r²SCAN+rVV10": 2.17, "HSE06-D3(BJ)": 3.24}, "band_edges_from_the_vacuum_eV": {"r²SCAN+rVV10": {"highest_filled": -7.03, "lowest_empty": -4.86}, "HSE06-D3(BJ)": {"highest_filled": -7.76, "lowest_empty": -4.52}}, "dipole_e_Å": 0.04}, {"state": "the leaving gas", "is": "a molecule of C₃H₆O", "bonded_neighbours_Å": {"C128": "O130 1.21, C129 1.51, C127 1.51", "O130": "C128 1.21"}, "bader_charges_e": {"C128": 1.07, "O130": -1.19}, "homo_lumo_gap_eV": {"r²SCAN+rVV10": 4.62, "HSE06-D3(BJ)": 6.01}}]}, "structures": {"about": "Positions in Å of the reacting groups and the atoms that hold them, with the vacuum along +z. The slab is periodic in its plane, so two bonded atoms may be printed a cell apart. The minima and saddles are r²SCAN+rVV10's.", "the path's start": "O116 10.86 5.05 16.95; O123 11.46 2.53 16.87; Ti126 11.78 3.67 18.38; C127 8.42 4.51 20.65; C128 9.46 3.44 20.41; C129 8.85 2.10 20.03; O130 10.31 3.88 19.36; H131 8.90 5.46 20.90; H132 7.82 4.65 19.76; H133 7.77 4.23 21.48; H134 10.09 3.31 21.30; H135 8.25 2.21 19.12; H136 9.62 1.36 19.86; H137 8.20 1.75 20.83; O141 12.70 2.36 19.18; O152 13.04 5.06 18.57", "the saddle": "O116 10.73 5.11 17.05; O123 11.56 2.67 16.71; Ti126 11.70 3.74 18.40; C127 8.39 4.41 19.87; C128 9.13 3.15 19.59; C129 9.04 2.07 20.62; O130 9.71 2.93 18.52; H131 8.72 5.22 19.23; H132 7.33 4.21 19.65; H133 8.46 4.68 20.92; H134 11.05 4.33 19.91; H135 8.07 2.07 21.12; H136 9.25 1.10 20.18; H137 9.80 2.28 21.37; O141 12.65 2.41 19.11; O152 12.97 5.10 18.50", "the path's end": "O116 10.68 5.11 17.06; O123 11.58 2.72 16.65; Ti126 11.73 3.75 18.37; C127 8.18 3.78 19.82; C128 8.82 2.58 19.21; C129 8.16 1.26 19.43; O130 9.87 2.63 18.58; H131 8.80 4.66 19.70; H132 7.21 3.94 19.35; H133 8.00 3.59 20.88; H134 10.97 4.37 19.77; H135 7.08 1.34 19.50; H136 8.44 0.55 18.65; H137 8.52 0.87 20.39; O141 12.70 2.45 19.08; O152 12.96 5.14 18.46"}, "notes_on_the_results": {"doubts": ["At the saddle none of the step's own bonds is clearly forming or breaking: each is either well beyond a bond's length or little changed by the unstable mode, in which H136 moves most. So it's either a very loose saddle or that of another motion on the way, such as a group's turning. Values that rest on it are this path's, and a better path may lie lower.", "This path's product lies 0.5 eV above the lowest that was found in r²SCAN+rVV10, so the rise to it is this path's alone, and the step's may be far lower."]}, "run_times": ["search for the lowest product with the learned potential PET-MAD and D3(BJ), 2 runs (159 to 171 atoms): 931 to 1,309 s each on 16 vCPUs (AMD EPYC).", "first guesses at the step's saddles with the learned potential PET-MAD and D3(BJ), 3 runs (159 to 171 atoms): 591 to 1,009 s each on 16 vCPUs (AMD EPYC, Intel Xeon).", "relaxations with a learned potential, and not DFT, 2 runs (149 to 159 atoms): 18 to 52 s each on one shared H100.", "checks of the proposed structures with the learned potential PET-MAD and D3(BJ), 4 runs (159 to 171 atoms): 127 to 429 s each on 8 vCPUs (AMD EPYC, Intel Xeon).", "r²SCAN+rVV10 relaxation in our DFT code, with the learned potential PET-MAD choosing the steps, 12 runs (126 to 159 atoms): 88 to 463 s each on 16 vCPUs (AMD EPYC, Intel Xeon).", "r²SCAN+rVV10 single point in our DFT code, with a search for lower electronic states, 18 runs (126 to 159 atoms): 220 to 1,466 s each on 16 vCPUs (AMD EPYC, Intel Xeon).", "r²SCAN+rVV10 relaxation of a molecule in our DFT code, with the learned potential PET-MAD choosing the steps (45 atoms): 53 s on 16 vCPUs (AMD EPYC).", "r²SCAN+rVV10 single point of a molecule in our DFT code, with a search for lower electronic states (45 atoms): 74 s on 16 vCPUs (AMD EPYC).", "search for the step's paths with the learned potential PET-MAD and D3(BJ), 2 runs (159 atoms): 6,506 to 6,637 s each on 16 vCPUs (AMD EPYC, Intel Xeon).", "searches for saddles and their ends with a learned potential, and not DFT, 6 runs (159 atoms): 28 to 289 s each on one shared H100.", "turning groups about their bonds, with no energies, 2 runs: 3 to 5 s each on 4 vCPUs (AMD EPYC).", "r²SCAN+rVV10 search for saddles and their ends in our DFT code, with the learned potential PET-MAD choosing the steps, 2 runs (159 atoms): 5,098 to 8,550 s each on 16 vCPUs (AMD EPYC, Intel Xeon).", "r²SCAN+rVV10 relaxation of a molecule in our DFT code, with the learned potential PET-MAD choosing the steps, 2 runs (10 atoms): 22 to 40 s each on 8 vCPUs (AMD EPYC, Intel Xeon).", "r²SCAN+rVV10 single point of a molecule in our DFT code, with a search for lower electronic states, 2 runs (10 atoms): 38 to 50 s each on 8 vCPUs (Intel Xeon).", "rev-vdW-DF2 single point in our DFT code, with a search for lower electronic states, 2 runs (149 to 159 atoms): 239 to 272 s each on 16 vCPUs (AMD EPYC, Intel Xeon).", "RPBE single point in our DFT code, with a search for lower electronic states, 2 runs (149 to 159 atoms): 201 to 856 s each on 16 vCPUs (AMD EPYC, Intel Xeon).", "a run of our DFT code that needed more memory, 4 runs (149 atoms): 354 to 2,378 s each on 16 vCPUs (AMD EPYC, Intel Xeon).", "HSE06-D3(BJ) single point in our DFT code, with a search for lower electronic states (149 atoms): 1,887 s on 32 vCPUs (AMD EPYC 9755).", "ωB97M-V single point in our DFT code, with a search for lower electronic states (149 atoms): 5,610 s on 32 vCPUs (AMD EPYC 9755).", "rev-vdW-DF2 single point of a molecule in our DFT code, with a search for lower electronic states, 2 runs (10 atoms): 31 to 47 s each on 8 vCPUs (Intel Xeon).", "RPBE single point of a molecule in our DFT code, with a search for lower electronic states, 2 runs (10 atoms): 13 to 14 s each on 8 vCPUs (AMD EPYC, Intel Xeon).", "HSE06-D3(BJ) single point of a molecule in our DFT code, with a search for lower electronic states, 2 runs (10 atoms): 35 to 48 s each on 8 vCPUs (Intel Xeon).", "ωB97M-V single point of a molecule in our DFT code, with a search for lower electronic states, 2 runs (10 atoms): 119 to 133 s each on 8 vCPUs (Intel Xeon).", "HSE06-D3(BJ) single point in our DFT code, with a search for lower electronic states (159 atoms): 34 s on one H200.", "ωB97M-V single point in our DFT code, with a search for lower electronic states (159 atoms): 111 s on one H200.", "rev-vdW-DF2 single points on 3 structures in our DFT code, with a search for lower electronic states, 2 runs (159 atoms): 593 to 1,944 s each on 16 vCPUs (AMD EPYC, Intel Xeon).", "RPBE single points on 3 structures in our DFT code, with a search for lower electronic states, 2 runs (159 atoms): 422 to 492 s each on 16 vCPUs (AMD EPYC).", "HSE06-D3(BJ) single points on 3 structures in our DFT code, with a search for lower electronic states (159 atoms): 6,098 s on 32 vCPUs (AMD EPYC 9755).", "ωB97M-V single points on 3 structures in our DFT code, with a search for lower electronic states (159 atoms): 14,930 s on 32 vCPUs (Intel Xeon).", "r²SCAN+rVV10 force constants by finite differences in our DFT code, 7 runs (149 to 159 atoms): 1,070 to 8,684 s each on 16 vCPUs (AMD EPYC, Intel Xeon, Intel Xeon 6975P-C).", "r²SCAN+rVV10 force constants by finite differences in our DFT code, 2 runs (10 atoms): 181 to 209 s each on 8 vCPUs (AMD EPYC).", "HSE06-D3(BJ) single points on 3 structures in our DFT code, with a search for lower electronic states (159 atoms): 113 s on one H100.", "ωB97M-V single points on 3 structures in our DFT code, with a search for lower electronic states (159 atoms): 382 s on one H100."]}